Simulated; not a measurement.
{"formula": "ScIrGe", "space_group": "P4/nmm", "property": "Bader charges", "method": {"name": "r²SCAN, with Bader's analysis of the density", "program": "our DFT code", "known_error": "In our tests on over 100 crystals, our DFT code's and VASP's mean charges of an element differed by 0.01 e in the median, and by about 0.3 e at most, in perchlorates, where our DFT code's match a calculation with all the electrons."}, "notes": ["A Bader charge is not an oxidation state: in a salt it's usually smaller, and in an alloy it also counts how the atoms share the space.", "Our own script averages the atoms' charges, and gives any maximum of the density on a bond between two like atoms of a non-metal or metalloid to those atoms.", "Electrons between the atoms, as in an electride, count as an atom's unless the density has a maximum there.", "The values leave out spin–orbit coupling."], "caution": "The crystal's structure or ground state is in some doubt; see the notes after the results.", "values": {"mean_charges_e": {"Sc": 1.58, "Ir": -1.07, "Ge": -0.51}, "mean_basin_volumes_Å3": {"Sc": 11.6, "Ir": 19.4, "Ge": 21.8}}, "structure": {"origin_choice": 2, "cell": {"a": 4.04, "c": 6.464}, "sites": [["Sc", "2c", 0.25, 0.25, 0.3069], ["Ir", "2a", 0.75, 0.25, 0], ["Ge", "2c", 0.25, 0.25, 0.7562]], "relaxed_in": "r²SCAN", "starting_structure": "a guess, made by putting other elements into a known structure and scaling its cell"}, "ground_state": {"method": "r²SCAN", "program": "our DFT code", "energy_above_hull_meV_per_atom": 128, "magnetic_order": "none"}, "notes_on_the_results": {"notes": ["The remaining notes are on the crystal's structure and ground state.", "The crystal's relaxation moved far from the starting structure.", "The crystal lies 128 meV per atom above another structure of this formula, one from the Materials Project in space group Pnma."]}, "run_times": {"this_property": ["Our DFT code, r²SCAN single point with Bader charges (6 atoms, 810 k-points): 15 s on 4 vCPUs (AMD EPYC)."]}}